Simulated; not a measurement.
{"formula": "ZnV2O4", "space_group": "P1", "property": "relaxed structure and formation energy", "method": {"name": "r²SCAN+U (U = 1 eV on V)", "program": "dft", "known_error": "On oxides and halides with a U in our tests, it missed measured formation enthalpies by 0.03 eV per atom and volumes by 1% on average. Its competing phases and elements may have used one too. Put on one zero, their energies agreed within 0.13 meV per atom in nine of ten, but about one magnetic run in fifty ended in another state."}, "notes": ["A learned potential took the relaxation's first steps, and DFT finished it. No distortion of lower symmetry was looked for, except any that an order of spins or orbitals brings, so the crystal may be unstable against one.", "The hull is built from a list of measured and predicted phases of these elements, in the same method. Most of those were relaxed by a learned potential and then loosely by DFT, which in a few left the potential's cell as it was.", "The energies of the metals with a U, and of O₂, F₂ and Cl₂, each have a shift that is fitted to measured formation enthalpies.", "A label such as Zn1 counts that element's sites, in the structure's order.", "The formation energy is relative to hcp Zn, V's fitted energy and O₂'s fitted energy.", "Its gap is called direct or indirect in the zone of the magnetic cell, which is twice as large as the crystal's primitive cell and folds its bands.", "In our tests on oxides, the gap in r²SCAN with a U missed measured ones by 0.5 eV on average, and was about as often too wide as too narrow.", "r²SCAN+U can choose the wrong magnetic order, or give one to a crystal that really has none.", "With a U, an order of the d orbitals can distort a crystal far more than it really does."], "caution": "Some of these results are doubtful; see the notes after them.", "values": {"formation_energy_eV_per_atom": -2.315, "energy_above_hull_meV_per_atom": 25, "band_gap_eV": 1.07, "gap_is_direct": false, "least_direct_gap_eV": 1.14, "density_g_per_cm3": 5.15, "volume_Å3_per_atom": 10.66, "magnetic_order": "antiferromagnetic", "kind_of_order_is_decided_in_this_method": true, "net_moment_μB_per_formula_unit": 0.0, "dimensions_of_bonding": 3, "is_polar": true, "nearest_neighbours_Å": {"V–O": 1.9, "Zn–O": 1.94}, "neighbours": {"Zn1, Zn3, Zn4, Zn5 and Zn6": "4 O at 1.94 to 2.02 Å [ZnO₄ tetrahedron]", "Zn2": "6 O at 2.04 to 2.15 Å [ZnO₆ octahedron, angles 84 to 96°]", "V1, V2, V3, V5, V6, V7, V8, V9, V10, V11 and V12": "6 O at 1.98 to 2.10 Å [VO₆ octahedron, angles 83 to 96°]", "V4": "4 O (1 at 1.90 and 3 at 1.92 Å) [VO₄ tetrahedron]", "O1, O2, O5, O6, O8, O10, O11, O12, O13, O14, O15, O16, O17, O19, O20, O23 and O24": "1 Zn at 1.94 to 2.02 Å and 3 V at 1.99 to 2.08 Å", "O3, O4 and O18": "3 V at 1.92 to 2.08 Å and 1 Zn at 2.10 to 2.15 Å", "O7, O21 and O22": "2 Zn at 1.94 to 2.09 Å and 2 V at 1.98 to 2.04 Å", "O9": "4 V at 1.90 to 2.10 Å"}, "shortest_distances_of_other_pairs_Å": {"Zn–V": 2.94, "V–V": 2.95, "Zn–Zn": 3.47}, "lowest_mixture_of_other_formulas": [{"formula": "Zn3V9O16", "space_group": "C2", "share_of_atoms": 0.667, "formation_energy_eV_per_atom": -2.354, "structure_is_by_analogy": true}, {"formula": "V3O5", "space_group": "P-1", "share_of_atoms": 0.191, "formation_energy_eV_per_atom": -2.519, "structure_is_from": "the Materials Project"}, {"formula": "ZnO", "space_group": "P6_3mc", "share_of_atoms": 0.143, "formation_energy_eV_per_atom": -1.71, "structure_is_from": "the Materials Project"}], "energy_above_that_mixture_meV_per_atom": -21}, "measured": ["Measured on ZnV2O4 (Fd-3m): density 5100 kg/m³.", "Measured on ZnV2O4 (Fd-3m): density 5100 kg/m³, or 5.1 g/cm³.", "Measured on ZnV2O4 (spinel, Fd-3m): density 5.17 g/cm³ (X-ray density).", "Measured on V2ZnO4 (Fd-3m): volume 10.62 Å³/atom (diffraction)."], "structure": {"cell": {"a": 5.938, "b": 5.947, "c": 14.606, "alpha": 89.49, "beta": 89.61, "gamma": 60.22}, "sites": [["Zn", "1a", 0, 0, 0], ["Zn", "1a", 0.0014, 0.9967, 0.3777], ["Zn", "1a", 0.3351, 0.3335, 0.0822], ["Zn", "1a", 0.6618, 0.6681, 0.6661], ["Zn", "1a", 0.6654, 0.6669, 0.4204], ["Zn", "1a", 0.9985, 0.0007, 0.7497], ["V", "1a", 0.1629, 0.6658, 0.5423], ["V", "1a", 0.1637, 0.1676, 0.542], ["V", "1a", 0.3283, 0.3371, 0.7095], ["V", "1a", 0.3347, 0.3325, 0.3325], ["V", "1a", 0.3359, 0.8309, 0.2075], ["V", "1a", 0.499, 0.001, 0.8756], ["V", "1a", 0.5006, 0.4984, 0.8749], ["V", "1a", 0.6663, 0.6679, 0.041], ["V", "1a", 0.6676, 0.1649, 0.5426], ["V", "1a", 0.834, 0.8309, 0.2078], ["V", "1a", 0.8366, 0.3342, 0.2084], ["V", "1a", 0.997, 0.5007, 0.8745], ["O", "1a", 0.0056, 0.9936, 0.1355], ["O", "1a", 0.0203, 0.4849, 0.6201], ["O", "1a", 0.1552, 0.165, 0.2859], ["O", "1a", 0.1661, 0.6821, 0.2872], ["O", "1a", 0.1738, 0.6386, 0.7939], ["O", "1a", 0.1857, 0.1725, 0.7955], ["O", "1a", 0.3119, 0.8451, 0.4692], ["O", "1a", 0.325, 0.3428, 0.9485], ["O", "1a", 0.3405, 0.3292, 0.4628], ["O", "1a", 0.3567, 0.8183, 0.9526], ["O", "1a", 0.4759, 0.4918, 0.6239], ["O", "1a", 0.4815, 0.0326, 0.6233], ["O", "1a", 0.5085, 0.9711, 0.1262], ["O", "1a", 0.5244, 0.5034, 0.1278], ["O", "1a", 0.6415, 0.1808, 0.7986], ["O", "1a", 0.6631, 0.6709, 0.2824], ["O", "1a", 0.6701, 0.6597, 0.8017], ["O", "1a", 0.6813, 0.1549, 0.2839], ["O", "1a", 0.8119, 0.8278, 0.9559], ["O", "1a", 0.8236, 0.3623, 0.9579], ["O", "1a", 0.843, 0.31, 0.4657], ["O", "1a", 0.848, 0.838, 0.4654], ["O", "1a", 0.9771, 0.5162, 0.1302], ["O", "1a", 0.9912, 0.0026, 0.6167]], "relaxed_in": "r²SCAN+U (U = 1 eV on V)", "before_relaxation": {"source": "a calculated one from the Alexandria database", "space_group": "P3m1", "cell": {"a": 6.069, "c": 14.843}, "sites": [["Zn", "1a", 0, 0, 0], ["Zn", "1a", 0, 0, 0.2491], ["Zn", "1a", 0, 0, 0.6225], ["Zn", "1b", "1/3", "2/3", 0.334], ["Zn", "1b", "1/3", "2/3", 0.5791], ["Zn", "1c", "2/3", "1/3", 0.9171], ["V", "1b", "1/3", "2/3", 0.9581], ["V", "1c", "2/3", "1/3", 0.2924], ["V", "1c", "2/3", "1/3", 0.6666], ["V", "3d", 0.1672, 0.8328, 0.7912], ["V", "3d", 0.5, 0.5, 0.1251], ["V", "3d", 0.8347, 0.1653, 0.4578], ["O", "1a", 0, 0, 0.3836], ["O", "1a", 0, 0, 0.8634], ["O", "1b", "1/3", "2/3", 0.1984], ["O", "1b", "1/3", "2/3", 0.7175], ["O", "1c", "2/3", "1/3", 0.0514], ["O", "1c", "2/3", "1/3", 0.5349], ["O", "3d", 0.1558, 0.8442, 0.5335], ["O", "3d", 0.1807, 0.8193, 0.0446], ["O", "3d", 0.486, 0.514, 0.8711], ["O", "3d", 0.5143, 0.4857, 0.3785], ["O", "3d", 0.8191, 0.1809, 0.2046], ["O", "3d", 0.8404, 0.1596, 0.7143]]}}, "notes_on_the_results": {"notes": ["The crystal's relaxation began in space group P3m1 with 42 atoms in the primitive cell, and didn't keep that symmetry.", "Through their 4 O, Zn1, Zn3, Zn4 and Zn6 each share corners with 12 V. Through its 6 O, Zn2 shares edges with 6 V, and corners with 3 Zn (Zn–O–Zn 119 to 122°) and 3 V. Through its 4 O, Zn5 shares corners with 3 Zn (Zn–O–Zn 119 to 122°) and 9 V. Through its 4 to 6 O, each V shares edges with 0 to 1 Zn and 0 to 6 V, and corners with 3 to 6 Zn and 0 to 9 V (V–O–V 122 to 126°).", "The crystal lies 25 meV per atom above another structure of this formula, one from the Materials Project in space group I4_1/a. That structure has a formation energy of −2.340 eV per atom and 10.6 Å³ per atom, and is listed with 14 atoms in its primitive cell. On its own mesh of k-points, that structure's gap is 1.4 eV in r²SCAN+U (a full calculation may find another magnetic order, and a gap that differs by about 1 eV).", "Occupations of the d shells' natural orbitals, out of 1 for each spin, with U = 1 eV on V: V8, majority 0.98, 0.96, 0.27, 0.23, 0.15 and minority 0.23, 0.21, 0.11, 0.08 × 2; V3, majority 0.98, 0.96, 0.27, 0.23, 0.16 and minority 0.23, 0.21, 0.11, 0.08 × 2; V4, majority 0.97 × 2, 0.22, 0.21 × 2 and minority 0.18, 0.17 × 2, 0.09, 0.08; V11, majority 0.98, 0.96, 0.26, 0.24, 0.15 and minority 0.23, 0.21, 0.11, 0.08, 0.07. Other sites are left out.", "The electrons with a U may settle in several states, and this is the lowest that a search found in this cell. The orbitals with a U have less symmetry than the starting structure, and the atoms were free to follow."]}, "run_times": {"relaxation_and_ground_state": ["The learned potential PET-OMat, first guess at the structure, which DFT may not use (42 atoms): 14 s on 4 vCPUs (AMD EPYC).", "r²SCAN+U single point, 3 runs (42 atoms, 36 k-points, spin-polarised): 1.7 to 2.1 min each on 16 vCPUs (AMD EPYC), summing to 5.8 min.", "r²SCAN+U search for the lowest filling of the orbitals, 3 runs (spin-polarised, light settings): from 2.5 min (84 atoms, 4 k-points) to 40 min (42 atoms, 9 k-points) on 16 vCPUs (AMD EPYC), summing to 55 min.", "r²SCAN+U single point, 70 runs: from 23 s (84 atoms, 6 k-points, spin-polarised, light settings) to 8.9 min (84 atoms, 48 k-points, spin-polarised) on 16 vCPUs, summing to 2.8 h.", "r²SCAN+U relaxation, 11 runs (spin-polarised): from 3.9 min (84 atoms, 12 k-points, 6 steps) to 15 min (84 atoms, 25 k-points, 8 steps) on 16 vCPUs (AMD EPYC), summing to 76 min.", "r²SCAN+U single point with band energies, 2 runs (84 atoms, 48 k-points, spin-polarised): 7.7 min (bands at 45 k-points) and 9.4 min (bands at 61 k-points) on 16 vCPUs (AMD EPYC).", "Together these used 86 vCPU-hours."]}}